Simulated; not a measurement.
{"formula": "V3Mo2B6", "space_group": "Cmmm", "property": "plasma frequency and Fermi velocity", "method": {"name": "r²SCAN", "program": "The DFT code and BoltzTraP2 26.3.1", "known_error": "In our tests on 28 metals, its plasma frequencies missed the measured ones by 13% in the median and were mostly too high, most of all in the magnets Fe and FeSn, at 1.7 and 2.6 times the measured."}, "notes": ["BoltzTraP2 interpolated the bands from 2475 irreducible k-points. The sums over the Fermi surface are at 300 K, without spin–orbit coupling. The plasma frequency is Drude's, unscreened. All electrons are taken to have one mean free path λ, which isn't calculated. Correlations that make electrons heavier are left out."], "structure": {"cell": {"a": 3.018, "b": 21.65, "c": 3.079}, "sites": [["V", "2a", 0, 0, 0], ["V", "4j", 0, 0.1963, 0.5], ["Mo", "4i", 0, 0.3824, 0], ["B", "4i", 0, 0.2729, 0], ["B", "4j", 0, 0.0831, 0.5], ["B", "4j", 0, 0.4604, 0.5]], "relaxed_in": "r²SCAN", "starting_structure": "a calculated one, made by putting other elements into a structure from the Materials Project or the Crystallography Open Database and relaxing it with the learned potential PET-OMat"}, "values": {"plasma_frequency_eV": 4.57, "rms_fermi_velocity_1e5_m_per_s": 3.81, "resistivity_times_mean_free_path_1e-16_ohm_m2": 10.1, "lowest_plasma_frequency_eV": 3.94, "highest_plasma_frequency_eV": 4.89, "resistivity_times_mean_free_path_along_best_axis_1e-16_ohm_m2": 8.68, "resistivity_times_mean_free_path_along_worst_axis_1e-16_ohm_m2": 13.6}, "ground_state": {"method": "r²SCAN", "program": "dft", "energy_above_hull_meV_per_atom": 19, "magnetic_order": "none"}, "notes_on_the_results": {"notes": ["The plasma frequency is 4.89 eV along c, 4.83 along a and 3.94 along b, with a root mean square of 4.57. On their own k-mesh, these sums have 0.50 states per eV and atom at the Fermi level.", "The resistivity times λ is 8.68 × 10⁻¹⁶ Ω m² along a, 9.25 along c and 13.6 along b, with a harmonic mean of 10.1."]}, "run_times": {"this_property": ["r²SCAN single point with band energies, 8 runs (11 atoms, 585 k-points): from 7 s (bands at 144 k-points) to 15 s (bands at 1,237 k-points) on 16 vCPUs (AMD EPYC), summing to 84 s.", "BoltzTraP2, band interpolation and Boltzmann transport, 4 runs (11 atoms, 7 bands): from 4 s (144 irreducible k-points) to 31 s (2,475 irreducible k-points) on 4 vCPUs (Intel Xeon), summing to 47 s.", "Together these used 26 vCPU-minutes."]}}